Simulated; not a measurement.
{"formula": "Na2CoMn2S6", "space_group": "C2/m", "property": "plasma frequency and Fermi velocity", "method": {"name": "r²SCAN", "program": "The DFT code and BoltzTraP2 26.3.1", "known_error": "In our tests on 28 metals, its plasma frequencies missed the measured ones by 13% in the median and were mostly too high, most of all in the magnets Fe and FeSn, at 1.7 and 2.6 times the measured."}, "notes": ["BoltzTraP2 interpolated the bands from 2157 irreducible k-points. The sums over the Fermi surface are at 300 K, without spin–orbit coupling. The plasma frequency is Drude's, unscreened. All electrons are taken to have one mean free path λ, which isn't calculated. Correlations that make electrons heavier are left out.", "These are the figures of the magnetic order that is given, and can change much with that order.", "The remaining notes are on the crystal's structure and ground state.", "Without a U, r²SCAN can turn an insulating sulfide or selenide with moments into a metal, as r²SCAN did GaV₄S₈ in our tests, though most such metals had no gap in HSE06 either.", "r²SCAN can give a metal moments that are too large, or that the real one lacks, and can choose the wrong order."], "structure": {"cell": {"a": 6.007, "b": 10.26, "c": 6.978, "beta": 107.71}, "sites": [["Na", "4g", 0, 0.1709, 0], ["Co", "2c", 0, 0, 0.5], ["Mn", "4h", 0, 0.3321, 0.5], ["S", "4i", 0.2523, 0, 0.3111], ["S", "8j", 0.2233, 0.1605, 0.6935]], "relaxed_in": "r²SCAN", "starting_structure": "a calculated one from the Alexandria database"}, "values": {"plasma_frequency_eV": 1.16, "rms_fermi_velocity_1e5_m_per_s": 1.86, "resistivity_times_mean_free_path_1e-16_ohm_m2": 73.0, "lowest_plasma_frequency_eV": 0.79, "highest_plasma_frequency_eV": 1.59, "resistivity_times_mean_free_path_along_best_axis_1e-16_ohm_m2": 43.8, "resistivity_times_mean_free_path_along_worst_axis_1e-16_ohm_m2": 142, "spin_polarisation_of_current_percent": 100}, "ground_state": {"method": "r²SCAN", "program": "dft", "energy_above_hull_meV_per_atom": 38, "magnetic_order": "ferromagnetic"}, "notes_on_the_results": {"notes": ["The plasma frequency is 1.59 eV at 11° from a, 0.97 along b and 0.79 at 11° from the normal to the ab plane, with a root mean square of 1.16.", "The resistivity times λ is 43.8 × 10⁻¹⁶ Ω m² at 10° from a, 89.5 along b and 142 at 10° from the normal to the ab plane, with a harmonic mean of 73.0.", "The mean plasma frequency is 1.16 eV for the majority spin and 0.00 eV for the minority spin, which add in squares. In these sums the two spins have 0.28 and 0.00 states per eV and atom. With one relaxation time, the current's spin polarisation is 100%, in favour of the majority spin.", "The remaining notes are on the crystal's structure and ground state.", "The ground state's Fermi level lies about 0.4 eV above a gap of about 0.3 eV, with 1 electron between them for every 11 atoms."]}, "run_times": {"this_property": ["r²SCAN single point with band energies, 9 runs (11 atoms, 480 k-points, spin-polarised): from 38 s (bands at 788 k-points) to 88 s (bands at 719 k-points) on 16 vCPUs, summing to 8.7 min.", "BoltzTraP2, band interpolation and Boltzmann transport, 4 runs (11 atoms, 4 bands): from 2 s (300 irreducible k-points) to 23 s (2,157 irreducible k-points) on 4 vCPUs (AMD EPYC), summing to 32 s.", "Together these used 2.3 vCPU-hours."]}}